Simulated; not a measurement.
{"formula": "KCoRhSe3", "space_group": "P2_1/m", "property": "altermagnetism and spin splitting", "method": {"name": "r²SCAN", "program": "dft", "known_error": "Its classing of a given order agreed with a second analysis for all 137 antiferromagnets in our tests, so it is as sure as the calculated order and structure."}, "notes": ["These values belong to the calculated collinear order, which may well not be the real one, and another order would have others.", "In the calculated order, spins are opposed in half of the Co–Co pairs at 2.65 Å and in all at 3.78 Å. The real crystal's pattern can be another.", "The remaining notes are on the crystal's structure and ground state.", "r²SCAN's large moments can open a gap in a chalcogenide or pnictide of Fe, Co or Ni that is really a metal, as FeSe is, though a real gap may also be over twice as wide.", "r²SCAN can choose the wrong magnetic order, or give one to a crystal that really has none.", "r²SCAN puts the magnetic metals Cr, Fe and Co too low in energy beside many of their compounds, so this crystal's energy above the hull may be too high."], "caution": "The crystal's structure or ground state is in some doubt; see the notes after the results.", "values": {"is_altermagnet": false, "largest_spin_moment_within_a_sphere_μB": 2.17}, "structure": {"cell": {"a": 8.398, "b": 3.782, "c": 9.478, "beta": 113.43}, "sites": [["K", "2e", 0.2302, 0.25, 0.2546], ["Co", "2e", 0.0832, 0.25, 0.6], ["Rh", "2e", 0.6739, 0.25, 0.1535], ["Se", "2e", 0.127, 0.25, 0.8614], ["Se", "2e", 0.53, 0.25, 0.8694], ["Se", "2e", 0.768, 0.25, 0.4488]], "relaxed_in": "r²SCAN", "starting_structure": "a calculated one from the Alexandria database"}, "ground_state": {"method": "r²SCAN", "program": "dft", "energy_above_hull_meV_per_atom": 2, "magnetic_order": "antiferromagnetic"}, "notes_on_the_results": {"notes": ["It isn't an altermagnet, since a translation takes one spin's atoms to the other's, which makes the two spins' bands the same at every k-point. None of the orders that were searched is one.", "The remaining notes are on the crystal's structure and ground state.", "In its magnetic order, a distortion strains the crystal by up to 1.0% and shifts atoms by up to 0.08 Å, which is averaged out in the structure that is given."]}}